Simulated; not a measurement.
{"formula": "InGa3O6", "space_group": "Cm", "property": "spontaneous polarisation and its reversal", "method": {"name": "r²SCAN, by the Berry phase along a path from a relaxed non-polar structure, at 0 K", "program": "The DFT code, with our own scripts for that structure, the path, the branch and the barrier", "known_error": "In our tests on 22 ferroelectric phases, the polarisation at 0 K was typically 28% from the one measured at finite temperature and usually too high, by half or more in all five with barriers under 5 meV per atom. At worst it was 6.6 times the measured one in SrBi₂Ta₂O₉ and 3.5 times in Sn₂P₂S₆, or 1.9 and 2.3 times other published values, which we took up only after seeing those misses. No measurement tests the barrier or the field."}, "notes": ["The polarisation is the change from the reference, a non-polar structure halfway to the reversed crystal, on the one branch that the Berry phase follows over 6 points of a path from there to the crystal, which are interpolated and not relaxed. It is the charge that this route carries, and one that moves other atoms, or turns whole molecules, can give another size or the opposite sign.", "The components add as vectors along the cell's oblique axes, and so aren't projections.", "The reference was relaxed with its symmetry held, and is given with its own axes, origin and order of sites.", "The shifts of the crystal's sites run from the reference to the crystal, and are measured from the mean of the O atoms.", "The ideal field comes from the path's steepest slope of the energy against the polarisation, with the whole crystal turning over at once. Real crystals switch at far lower fields, by moving the walls between domains, if they don't break down first.", "Of three far references that were found, DFT was given only the one that a learned potential, PET-OMat, chose after relaxing each itself. No value here is the potential's.", "The remaining notes are on the crystal's structure and ground state.", "The gap of an oxide of Zn, Cd, In or tetravalent Sn in r²SCAN is often half the real one."], "caution": "Some of these results are doubtful; see the notes after them.", "values": {"spontaneous_polarisation_μC_per_cm2": 46.6, "switching_barrier_upper_bound_meV_per_atom": 21.8, "polar_well_depth_upper_bound_meV_per_atom": -10.1, "ideal_switching_field_upper_bound_MV_per_cm": 15.6, "its_components_along_the_axes_μC_per_cm2": {"a": 41.9, "c": -11.1}, "quanta_between_branches_μC_per_cm2": {"a": 158, "c": 92.8}, "shifts_along_the_polarisation_Å": {"In": 0.13, "Ga1": 0.58, "Ga2": -0.01, "Ga3": 0.46, "O1": 0.05, "O2": 0.1, "O3": -0.11, "O4": 0.17, "O5": 0.18, "O6": -0.39}, "reference_band_gap_eV": 2.6, "reference_energy_above_the_crystal_meV_per_atom": -10.1, "reference_structure": {"space_group": "C2/m", "cell": {"a": 11.044, "b": 3.269, "c": 6.706, "beta": 107.49}, "sites": [["In", "2a", 0, 0, 0], ["Ga", "2d", 0, 0.5, 0.5], ["Ga", "4i", 0.2223, 0, 0.6934], ["O", "4i", 0.0451, 0, 0.7024], ["O", "4i", 0.3221, 0, 0.452], ["O", "4i", 0.3652, 0, 0.9089]]}}, "structure": {"cell": {"a": 11.506, "b": 3.174, "c": 6.763, "beta": 109.02}, "sites": [["In", "2a", 0, 0, 0], ["Ga", "2a", 0.2506, 0, 0.656], ["Ga", "2a", 0.4943, 0, 0.5226], ["Ga", "2a", 0.7876, 0, 0.2452], ["O", "2a", 0.3602, 0, 0.9164], ["O", "2a", 0.3065, 0, 0.4133], ["O", "2a", 0.6669, 0, 0.5822], ["O", "2a", 0.6329, 0, 0.074], ["O", "2a", 0.9572, 0, 0.291], ["O", "2a", 0.9924, 0, 0.6826]], "relaxed_in": "r²SCAN", "starting_structure": "a calculated one from the Alexandria database"}, "ground_state": {"method": "r²SCAN", "program": "dft", "energy_above_hull_meV_per_atom": 96, "magnetic_order": "none"}, "notes_on_the_results": {"notes": ["Barrier to reversal: at most 21.8 meV per atom, which is the rise out of the reference, since that lies lower. The crystal needs only 11.6 meV per atom, or less, to fall into it, over a hump at 40% of the way. The points between the two are interpolated and not relaxed, and another route could be easier.", "The path has a gap at every point that was calculated.", "The search went on to far references, which take a large shear, or a shift of over 1.2 Å for some atom or 0.56 Å as a root mean square. Their paths' values are printed only for comparison, since a real crystal may well not switch by so long a route.", "A far one, in space group C2/m, lies 59.1 meV per atom above the crystal. Its unrelaxed path's barrier is 201 meV per atom, and it carries 58.3 μC/cm².", "The reference lies below the crystal, so the crystal is at best metastable.", "The remaining notes are on the crystal's structure and ground state.", "The crystal's relaxation moved far from the starting structure."]}, "run_times": {"this_property": ["r²SCAN relaxation (10 atoms, 96 k-points, 7 steps): 11 s on 4 vCPUs (AMD EPYC).", "r²SCAN relaxation, 3 runs (10 atoms): from 5 s (84 k-points, 2 steps) to 10 s (84 k-points, 11 steps) on 16 vCPUs (AMD EPYC), summing to 24 s.", "r²SCAN single point (10 atoms, 400 k-points): 13 s on 4 vCPUs (AMD EPYC).", "r²SCAN single point with band energies, 5 runs (10 atoms): from 6 s (96 k-points, bands at 15 k-points) to 16 s (96 k-points, bands at 158 k-points) on 4 vCPUs (AMD EPYC), summing to 47 s.", "r²SCAN single point with band energies (10 atoms, 84 k-points, bands at 284 k-points): 10 s on 16 vCPUs (AMD EPYC).", "r²SCAN single point with Berry-phase polarisation, 16 runs (10 atoms): from 18 s (605 k-points) to 47 s (726 k-points) on 16 vCPUs (AMD EPYC), summing to 9.0 min.", "The learned potential PET-OMat, screening of polarisation-switching paths (10 atoms, 3 paths): 13 s on 4 vCPUs (Intel Xeon).", "Together these used 2.6 vCPU-hours."]}}